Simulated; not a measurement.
{"material": "amorphous B₀.₈Ge₀.₂O₁.₆ on Si", "family": "amorphous insulators on silicon, germanium and other cubic channels", "design": {"channel": "Si", "host": "B", "guest": "Ge", "share": 0.2, "nitrogen": 0}, "what": "one periodic stack of amorphous B₀.₈Ge₀.₂O₁.₆ and Si(001), with two interfaces", "formula": "B44Ge11O104Si88", "method": "A stack is periodic, with two abrupt interfaces on Si(001), and has no native oxide, interlayer, hydrogen or fixed charge. The insulator has just enough extra anions to take the electrons of the faces' cut bonds. The insulator was melted and quenched between the faces by the learned potential PET-MAD, with every mass set to 25 u, under restraints that keep the channel whole, its back bonds free of anions, the anions apart and the film unpolarised. Then r²SCAN relaxed it for up to about eight steps at one k-point, with the channel's inner planes held, and lined up the two sides by the potentials at their atoms. The insulator's edges are medians over 6 cells of the glass alone, which PET-MAD quenched and r²SCAN relaxed. They are from PBE0 with 1/ε∞ of exact exchange, in one snapshot of PET-MAD's zero-point and 300 K vibrations. The channel's edges are HSE06's at r²SCAN's lattice, with the valence edge raised as spin–orbit coupling raises r²SCAN's. The code is our DFT code, but for the channel's lattice and spin–orbit shift and the glass's ε∞, which are VASP's.", "check_against_measurements": {"summary": "This method failed its check, against internal photoemission from one group on 12 channels and photoemission from seven groups on silicon. Between channels, a change in the insulator's conduction edge over the channel's valence edge was 0.68 eV off (root mean square), where 0.5 was allowed and predicting no change gives 0.70. A change of insulator was 0.69 eV off for electrons, against 0.64, and 0.87 for holes, against 0.92. Without silica, both were about twice as far off as predicting no change. Against internal photoemission, the conduction edges of insulators other than silica lay 0.5 eV too low on silicon, on average, and 0.5 eV too high on germanium. Barriers for holes were 0.7 eV too high on average, and Al₂O₃'s and HfO₂'s on silicon 0.9 to 2.3 eV too high. Nine of the alloy channels weren't compared, SiGe among them. The channel's gap, which the barrier for electrons subtracts, is unchecked, as are the density, the permittivity and the bonds.", "properties": {}}, "caveats": ["The potential feels no long-range field, and it sets where the ions near the interface end up, and so the interface's dipole. Melting eight pairs again in r²SCAN moved their mean barriers by up to 0.7 eV, and the standard errors leave that out.", "A stack has a gap if r²SCAN gives it over 0.3 eV at its one k-point. The others are averaged in, and the mean is unsound if they are the majority.", "By our own rule, a cell is partly crystallised if its cations' strongest Bragg peak is over half a perfect crystal's. Glassy ones have 0.15 to 0.4 of it, and some lie between.", "The hybrid's gaps of these glasses can miss those of real films by about 2 eV either way. Silica's is 9.9 eV against a measured 8.9 (Afanas'ev and Stesmans, 2000)."], "this_stack": {"electron_barrier_ev": null, "hole_barrier_ev": null, "r2scan_gap_at_one_k_point_ev": 0.072}, "mean_of_all_stacks": {"electron_barrier_ev": null, "hole_barrier_ev": null, "percent_with_a_gap": 40.0}, "partly_crystallised": false, "strongest_bragg_peak_of_the_cations": 0.15, "mean_atom_of_the_channel_faces": {"bonds_to_insulator_anions": 2.188, "bonds_to_insulator_cations": 0.0, "bonds_along_the_face": 0.0, "share_with_under_four_bonds": 0.0}, "largest_force_left_ev_angstrom": 0.206, "quench_ps": 14.4, "structure_from_learned_potential": {"lattice_angstrom": [[10.88, 0.0, 0.0], [0.0, 10.88, 0.0], [0.0, 0.0, 34.032]], "sites_fractional": [["Si", 0.9822, 0.9808, 0.4086], ["Si", 0.2809, 0.2871, 0.3997], ["Si", 0.9847, 0.4835, 0.3962], ["Si", 0.267, 0.7715, 0.396], ["Si", 0.4782, 0.9802, 0.3991], ["Si", 0.7777, 0.2711, 0.3996], ["Si", 0.4823, 0.4874, 0.3919], ["Si", 0.7648, 0.7667, 0.401], ["Si", 0.1301, 0.3756, 0.3587], ["Si", 0.3765, 0.1318, 0.3614], ["Si", 0.1119, 0.8765, 0.3622], ["Si", 0.3686, 0.6266, 0.3554], ["Si", 0.6264, 0.3682, 0.3588], ["Si", 0.8763, 0.1144, 0.363], ["Si", 0.6239, 0.8731, 0.3605], ["Si", 0.8731, 0.6283, 0.3598], ["Si", 0.9992, 0.2447, 0.3215], ["Si", 0.2459, 0.0013, 0.3223], ["Si", 0.9993, 0.75, 0.32], ["Si", 0.2466, 0.4996, 0.3177], ["Si", 0.5005, 0.2473, 0.3193], ["Si", 0.7484, 0.0002, 0.3209], ["Si", 0.5012, 0.7508, 0.319], ["Si", 0.7494, 0.5001, 0.32], ["Si", 0.125, 0.125, 0.2797], ["Si", 0.375, 0.375, 0.2797], ["Si", 0.125, 0.625, 0.2797], ["Si", 0.375, 0.875, 0.2797], ["Si", 0.625, 0.125, 0.2797], ["Si", 0.875, 0.375, 0.2797], ["Si", 0.625, 0.625, 0.2797], ["Si", 0.875, 0.875, 0.2797], ["Si", 0.0, 0.0, 0.2398], ["Si", 0.25, 0.25, 0.2398], ["Si", 0.0, 0.5, 0.2398], ["Si", 0.25, 0.75, 0.2398], ["Si", 0.5, 0.0, 0.2398], ["Si", 0.75, 0.25, 0.2398], ["Si", 0.5, 0.5, 0.2398], ["Si", 0.75, 0.75, 0.2398], ["Si", 0.125, 0.375, 0.1998], ["Si", 0.375, 0.125, 0.1998], ["Si", 0.125, 0.875, 0.1998], ["Si", 0.375, 0.625, 0.1998], ["Si", 0.625, 0.375, 0.1998], ["Si", 0.875, 0.125, 0.1998], ["Si", 0.625, 0.875, 0.1998], ["Si", 0.875, 0.625, 0.1998], ["Si", 0.0, 0.25, 0.1598], ["Si", 0.25, 0.0, 0.1598], ["Si", 0.0, 0.75, 0.1598], ["Si", 0.25, 0.5, 0.1598], ["Si", 0.5, 0.25, 0.1598], ["Si", 0.75, 0.0, 0.1598], ["Si", 0.5, 0.75, 0.1598], ["Si", 0.75, 0.5, 0.1598], ["Si", 0.125, 0.125, 0.1199], ["Si", 0.375, 0.375, 0.1199], ["Si", 0.125, 0.625, 0.1199], ["Si", 0.375, 0.875, 0.1199], ["Si", 0.625, 0.125, 0.1199], ["Si", 0.875, 0.375, 0.1199], ["Si", 0.625, 0.625, 0.1199], ["Si", 0.875, 0.875, 0.1199], ["Si", 0.9981, 0.0019, 0.0785], ["Si", 0.2472, 0.2484, 0.0808], ["Si", 0.0057, 0.4971, 0.0809], ["Si", 0.2478, 0.7552, 0.0785], ["Si", 0.5075, 0.9915, 0.0784], ["Si", 0.7503, 0.2457, 0.0784], ["Si", 0.5008, 0.5037, 0.0804], ["Si", 0.7565, 0.743, 0.0807], ["Si", 0.1198, 0.3671, 0.0406], ["Si", 0.3902, 0.1373, 0.0454], ["Si", 0.1244, 0.8817, 0.0371], ["Si", 0.3744, 0.6276, 0.0407], ["Si", 0.6298, 0.3823, 0.041], ["Si", 0.8753, 0.1237, 0.0358], ["Si", 0.6358, 0.8605, 0.0391], ["Si", 0.8867, 0.6225, 0.0412], ["Si", 0.997, 0.2539, 0.9935], ["Si", 0.1742, 0.025, 0.9855], ["Si", 0.9862, 0.7608, 0.9977], ["Si", 0.2623, 0.4808, 0.0048], ["Si", 0.4765, 0.2851, 0.0042], ["Si", 0.7762, 0.9651, 0.9981], ["Si", 0.5043, 0.7414, 0.9986], ["Si", 0.7899, 0.4745, 0.0023], ["O", 0.7971, 0.1774, 0.924], ["O", 0.2757, 0.4352, 0.7187], ["O", 0.74, 0.8564, 0.6041], ["B", 0.4665, 0.5588, 0.5002], ["O", 0.0616, 0.4991, 0.5081], ["B", 0.4829, 0.9272, 0.4769], ["O", 0.1471, 0.8569, 0.8917], ["O", 0.3845, 0.3908, 0.4117], ["O", 0.449, 0.8617, 0.9774], ["B", 0.7739, 0.5523, 0.8279], ["B", 0.408, 0.4458, 0.5578], ["O", 0.6077, 0.612, 0.6919], ["O", 0.5728, 0.4562, 0.9292], ["B", 0.1162, 0.1354, 0.6444], ["O", 0.0918, 0.1018, 0.4124], ["B", 0.966, 0.2281, 0.6939], ["O", 0.3436, 0.9043, 0.9174], ["O", 0.2396, 0.7452, 0.6545], ["O", 0.0824, 0.8502, 0.5821], ["O", 0.252, 0.7248, 0.4413], ["O", 0.1764, 0.5983, 0.5736], ["O", 0.54, 0.2193, 0.9669], ["O", 0.5715, 0.9655, 0.5798], ["O", 0.9052, 0.0023, 0.763], ["O", 0.6156, 0.9629, 0.6492], ["O", 0.2528, 0.4118, 0.6498], ["O", 0.786, 0.4286, 0.8344], ["O", 0.1459, 0.6625, 0.7123], ["Ge", 0.2137, 0.7535, 0.5733], ["B", 0.3081, 0.3787, 0.6846], ["B", 0.9378, 0.1237, 0.7617], ["O", 0.2496, 0.6031, 0.7818], ["O", 0.8655, 0.8732, 0.4055], ["Ge", 0.0512, 0.5064, 0.5592], ["O", 0.8713, 0.7107, 0.6338], ["B", 0.5083, 0.288, 0.705], ["B", 0.8195, 0.3375, 0.6532], ["O", 0.4543, 0.2911, 0.9065], ["O", 0.5714, 0.4177, 0.6255], ["O", 0.3681, 0.4946, 0.91], ["O", 0.5688, 0.4032, 0.8295], ["O", 0.6274, 0.2677, 0.559], ["B", 0.0698, 0.9316, 0.9117], ["O", 0.9288, 0.3553, 0.4749], ["O", 0.9027, 0.5578, 0.5686], ["B", 0.8253, 0.286, 0.4789], ["O", 0.113, 0.5705, 0.9069], ["O", 0.4325, 0.8151, 0.469], ["O", 0.1284, 0.1586, 0.9979], ["O", 0.6582, 0.6017, 0.8217], ["O", 0.9632, 0.9761, 0.8965], ["O", 0.1819, 0.544, 0.9722], ["B", 0.1434, 0.6343, 0.9429], ["O", 0.3662, 0.1064, 0.7484], ["Ge", 0.5173, 0.0797, 0.6655], ["B", 0.4923, 0.6573, 0.6885], ["O", 0.2508, 0.9277, 0.7322], ["B", 0.5852, 0.9981, 0.5417], ["B", 0.4599, 0.4165, 0.9153], ["O", 0.5121, 0.0037, 0.4457], ["O", 0.9075, 0.9276, 0.6411], ["O", 0.4131, 0.6585, 0.7197], ["O", 0.452, 0.5703, 0.8047], ["B", 0.3385, 0.0141, 0.7223], ["O", 0.29, 0.6271, 0.8484], ["O", 0.3621, 0.621, 0.49], ["O", 0.8744, 0.6224, 0.8268], ["O", 0.0982, 0.9722, 0.9489], ["B", 0.7039, 0.0986, 0.9305], ["O", 0.3952, 0.2878, 0.6859], ["B", 0.1418, 0.1512, 0.4455], ["B", 0.1772, 0.9476, 0.7644], ["O", 0.7379, 0.5399, 0.9626], ["Ge", 0.2523, 0.2209, 0.8577], ["Ge", 0.6132, 0.2712, 0.6098], ["O", 0.5573, 0.5738, 0.4222], ["O", 0.0813, 0.3719, 0.5851], ["O", 0.9903, 0.1671, 0.7278], ["B", 0.6843, 0.3537, 0.834], ["O", 0.9232, 0.1997, 0.7933], ["O", 0.2029, 0.1728, 0.6175], ["Ge", 0.8131, 0.5799, 0.611], ["O", 0.0235, 0.97, 0.5252], ["O", 0.3527, 0.7743, 0.5973], ["O", 0.4551, 0.5373, 0.5817], ["B", 0.6977, 0.1961, 0.5346], ["O", 0.3337, 0.3526, 0.57], ["Ge", 0.8512, 0.1719, 0.8388], ["B", 0.0978, 0.8908, 0.5437], ["O", 0.5493, 0.6461, 0.9647], ["O", 0.0804, 0.8726, 0.7713], ["O", 0.1057, 0.0143, 0.6529], ["B", 0.0231, 0.9212, 0.657], ["B", 0.885, 0.7469, 0.8232], ["O", 0.7569, 0.2469, 0.4468], ["B", 0.8398, 0.831, 0.6273], ["B", 0.2472, 0.8202, 0.9143], ["B", 0.3748, 0.931, 0.955], ["O", 0.7105, 0.0047, 0.9569], ["O", 0.1136, 0.1138, 0.4827], ["O", 0.0474, 0.2239, 0.6629], ["O", 0.0361, 0.7022, 0.9578], ["B", 0.0398, 0.0127, 0.4876], ["O", 0.8856, 0.3674, 0.9923], ["O", 0.5023, 0.9552, 0.5151], ["O", 0.2145, 0.3811, 0.8532], ["O", 0.8852, 0.8002, 0.7873], ["O", 0.5515, 0.3874, 0.7241], ["O", 0.0521, 0.822, 0.6794], ["O", 0.0277, 0.5169, 0.4408], ["B", 0.3313, 0.5978, 0.8119], ["O", 0.3248, 0.2109, 0.8088], ["O", 0.2004, 0.832, 0.5268], ["O", 0.7105, 0.7112, 0.4432], ["O", 0.3655, 0.8833, 0.3972], ["O", 0.6779, 0.0745, 0.5288], ["O", 0.4478, 0.4502, 0.5196], ["O", 0.3708, 0.3823, 0.99], ["B", 0.2998, 0.1224, 0.783], ["O", 0.3924, 0.0017, 0.6863], ["B", 0.0034, 0.4562, 0.4757], ["B", 0.8972, 0.933, 0.8652], ["O", 0.7013, 0.2309, 0.8368], ["B", 0.9158, 0.2136, 0.9156], ["O", 0.4987, 0.1676, 0.6224], ["O", 0.8345, 0.4586, 0.6441], ["O", 0.7917, 0.2535, 0.5155], ["B", 0.6173, 0.5494, 0.9517], ["O", 0.5799, 0.1839, 0.6997], ["O", 0.4597, 0.7054, 0.6524], ["Ge", 0.2348, 0.5137, 0.8805], ["O", 0.8276, 0.0129, 0.844], ["O", 0.8992, 0.811, 0.8574], ["O", 0.3206, 0.0321, 0.9735], ["O", 0.2014, 0.0424, 0.7896], ["O", 0.759, 0.2509, 0.6308], ["O", 0.5946, 0.1192, 0.9102], ["O", 0.9831, 0.9571, 0.4573], ["B", 0.9573, 0.8938, 0.7739], ["B", 0.5573, 0.5258, 0.8199], ["O", 0.661, 0.595, 0.5947], ["O", 0.2476, 0.7208, 0.9372], ["O", 0.9466, 0.2289, 0.8765], ["B", 0.1495, 0.7458, 0.6828], ["B", 0.6424, 0.9306, 0.6112], ["Ge", 0.2734, 0.5895, 0.7319], ["B", 0.5271, 0.21, 0.9268], ["Ge", 0.6709, 0.5026, 0.7269], ["B", 0.3464, 0.725, 0.4683], ["O", 0.8645, 0.2995, 0.6891], ["O", 0.9973, 0.2384, 0.9445], ["O", 0.8757, 0.3823, 0.3978], ["O", 0.2275, 0.2432, 0.4421], ["B", 0.5636, 0.5194, 0.6014], ["O", 0.8769, 0.8598, 0.9867], ["Ge", 0.222, 0.3295, 0.6067], ["B", 0.3512, 0.7417, 0.6366], ["B", 0.618, 0.6301, 0.4524], ["O", 0.5827, 0.6003, 0.4896]]}, "structure_after_r2scan": {"lattice_angstrom": [[10.88, 0.0, 0.0], [0.0, 10.88, 0.0], [0.0, 0.0, 34.032]], "sites_fractional": [["Si", 0.9768, 0.99, 0.4088], ["Si", 0.2844, 0.285, 0.4007], ["Si", 0.986, 0.4836, 0.3973], ["Si", 0.2676, 0.7773, 0.3965], ["Si", 0.4846, 0.9807, 0.3997], ["Si", 0.7767, 0.2737, 0.3983], ["Si", 0.4852, 0.4853, 0.3938], ["Si", 0.7679, 0.7696, 0.4002], ["Si", 0.1325, 0.3755, 0.3601], ["Si", 0.3784, 0.1309, 0.3617], ["Si", 0.1126, 0.8802, 0.3615], ["Si", 0.3706, 0.6271, 0.3573], ["Si", 0.6253, 0.3696, 0.3578], ["Si", 0.8757, 0.1186, 0.3614], ["Si", 0.6271, 0.8753, 0.3599], ["Si", 0.8754, 0.6285, 0.3601], ["Si", 0.0016, 0.2475, 0.3216], ["Si", 0.2479, 0.002, 0.3223], ["Si", 0.0003, 0.7511, 0.3202], ["Si", 0.2483, 0.5005, 0.3188], ["Si", 0.4999, 0.2472, 0.3192], ["Si", 0.7499, 0.0009, 0.3203], ["Si", 0.5016, 0.751, 0.3198], ["Si", 0.7508, 0.5011, 0.3203], ["Si", 0.125, 0.125, 0.2797], ["Si", 0.375, 0.375, 0.2797], ["Si", 0.125, 0.625, 0.2797], ["Si", 0.375, 0.875, 0.2797], ["Si", 0.625, 0.125, 0.2797], ["Si", 0.875, 0.375, 0.2797], ["Si", 0.625, 0.625, 0.2797], ["Si", 0.875, 0.875, 0.2797], ["Si", 0.0, 0.0, 0.2398], ["Si", 0.25, 0.25, 0.2398], ["Si", 0.0, 0.5, 0.2398], ["Si", 0.25, 0.75, 0.2398], ["Si", 0.5, 0.0, 0.2398], ["Si", 0.75, 0.25, 0.2398], ["Si", 0.5, 0.5, 0.2398], ["Si", 0.75, 0.75, 0.2398], ["Si", 0.125, 0.375, 0.1998], ["Si", 0.375, 0.125, 0.1998], ["Si", 0.125, 0.875, 0.1998], ["Si", 0.375, 0.625, 0.1998], ["Si", 0.625, 0.375, 0.1998], ["Si", 0.875, 0.125, 0.1998], ["Si", 0.625, 0.875, 0.1998], ["Si", 0.875, 0.625, 0.1998], ["Si", 0.0, 0.25, 0.1598], ["Si", 0.25, 0.0, 0.1598], ["Si", 0.0, 0.75, 0.1598], ["Si", 0.25, 0.5, 0.1598], ["Si", 0.5, 0.25, 0.1598], ["Si", 0.75, 0.0, 0.1598], ["Si", 0.5, 0.75, 0.1598], ["Si", 0.75, 0.5, 0.1598], ["Si", 0.125, 0.125, 0.1199], ["Si", 0.375, 0.375, 0.1199], ["Si", 0.125, 0.625, 0.1199], ["Si", 0.375, 0.875, 0.1199], ["Si", 0.625, 0.125, 0.1199], ["Si", 0.875, 0.375, 0.1199], ["Si", 0.625, 0.625, 0.1199], ["Si", 0.875, 0.875, 0.1199], ["Si", 0.9931, 0.005, 0.0794], ["Si", 0.2478, 0.2448, 0.0788], ["Si", 0.0052, 0.4996, 0.0814], ["Si", 0.2476, 0.7548, 0.0793], ["Si", 0.5059, 0.9927, 0.0778], ["Si", 0.748, 0.2475, 0.0787], ["Si", 0.4997, 0.5036, 0.0813], ["Si", 0.7586, 0.7427, 0.0818], ["Si", 0.1225, 0.3752, 0.0412], ["Si", 0.3848, 0.1266, 0.0375], ["Si", 0.1158, 0.8782, 0.0399], ["Si", 0.3738, 0.6263, 0.0419], ["Si", 0.6264, 0.3836, 0.0414], ["Si", 0.8714, 0.1275, 0.0358], ["Si", 0.6402, 0.8614, 0.041], ["Si", 0.8871, 0.6257, 0.0416], ["Si", 0.995, 0.266, 0.9969], ["Si", 0.1618, 0.0271, 0.9927], ["Si", 0.9834, 0.7654, 0.998], ["Si", 0.2641, 0.4853, 0.0042], ["Si", 0.4763, 0.2888, 0.003], ["Si", 0.7732, 0.9672, 0.9989], ["Si", 0.5077, 0.7404, 0.0031], ["Si", 0.7844, 0.4807, 0.0046], ["O", 0.8275, 0.1605, 0.9355], ["O", 0.313, 0.4868, 0.7187], ["O", 0.7324, 0.8733, 0.6022], ["B", 0.4522, 0.5902, 0.5011], ["O", 0.0592, 0.4834, 0.5101], ["B", 0.4858, 0.9408, 0.4792], ["O", 0.1755, 0.8753, 0.8954], ["O", 0.3868, 0.3889, 0.4131], ["O", 0.4431, 0.871, 0.991], ["B", 0.7533, 0.573, 0.8187], ["B", 0.4086, 0.4684, 0.5568], ["O", 0.6175, 0.6548, 0.6821], ["O", 0.5797, 0.4713, 0.9296], ["B", 0.1276, 0.1587, 0.6451], ["O", 0.0997, 0.0943, 0.413], ["B", 0.978, 0.2525, 0.695], ["O", 0.3495, 0.9368, 0.9315], ["O", 0.246, 0.7825, 0.6455], ["O", 0.0741, 0.8619, 0.5798], ["O", 0.2413, 0.7391, 0.442], ["O", 0.1762, 0.6122, 0.5706], ["O", 0.5352, 0.2237, 0.9646], ["O", 0.6083, 0.0316, 0.5768], ["O", 0.9019, 0.0409, 0.7635], ["O", 0.6274, 0.9999, 0.6466], ["O", 0.2701, 0.4414, 0.6514], ["O", 0.7809, 0.451, 0.8248], ["O", 0.1628, 0.6909, 0.7037], ["Ge", 0.206, 0.7685, 0.5681], ["B", 0.3325, 0.4186, 0.6859], ["B", 0.9496, 0.1576, 0.765], ["O", 0.2703, 0.6793, 0.7758], ["O", 0.8746, 0.8699, 0.4056], ["Ge", 0.0539, 0.5118, 0.5604], ["O", 0.8704, 0.7308, 0.6311], ["B", 0.5341, 0.3253, 0.7037], ["B", 0.8212, 0.3577, 0.6518], ["O", 0.4701, 0.3074, 0.9032], ["O", 0.5689, 0.4491, 0.6268], ["O", 0.3845, 0.5134, 0.9031], ["O", 0.5689, 0.3982, 0.8189], ["O", 0.6117, 0.3146, 0.5588], ["B", 0.0899, 0.9467, 0.9129], ["O", 0.9392, 0.3381, 0.4723], ["O", 0.9055, 0.5618, 0.5699], ["B", 0.8196, 0.3012, 0.476], ["O", 0.1318, 0.6006, 0.9056], ["O", 0.3941, 0.8573, 0.4747], ["O", 0.1217, 0.1625, 0.0027], ["O", 0.6332, 0.6063, 0.8107], ["O", 0.9868, 0.9877, 0.8949], ["O", 0.19, 0.5488, 0.9701], ["B", 0.1564, 0.6492, 0.9441], ["O", 0.3634, 0.1252, 0.747], ["Ge", 0.5282, 0.1119, 0.6655], ["B", 0.5039, 0.7048, 0.6795], ["O", 0.2509, 0.9499, 0.7256], ["B", 0.5971, 0.0411, 0.5371], ["B", 0.4718, 0.4322, 0.9117], ["O", 0.526, 0.0025, 0.4458], ["O", 0.9036, 0.9487, 0.6361], ["O", 0.4298, 0.7166, 0.7119], ["O", 0.4261, 0.5491, 0.8002], ["B", 0.3421, 0.0363, 0.7194], ["O", 0.2908, 0.657, 0.8436], ["O", 0.3463, 0.655, 0.4955], ["O", 0.8433, 0.656, 0.8212], ["O", 0.1094, 0.9865, 0.951], ["B", 0.7169, 0.1054, 0.9339], ["O", 0.4157, 0.3246, 0.6889], ["B", 0.1478, 0.1447, 0.4464], ["B", 0.169, 0.9679, 0.756], ["O", 0.7334, 0.5591, 0.9672], ["Ge", 0.2343, 0.251, 0.8531], ["Ge", 0.6086, 0.3038, 0.6095], ["O", 0.5689, 0.5564, 0.4257], ["O", 0.0908, 0.3889, 0.5906], ["O", 0.9983, 0.2087, 0.7317], ["B", 0.6886, 0.3646, 0.8256], ["O", 0.9521, 0.2222, 0.7994], ["O", 0.2205, 0.1959, 0.6204], ["Ge", 0.8127, 0.5967, 0.6106], ["O", 0.9973, 0.9782, 0.524], ["O", 0.3517, 0.7964, 0.5868], ["O", 0.4575, 0.5612, 0.5797], ["B", 0.6737, 0.2556, 0.5296], ["O", 0.3407, 0.3727, 0.5707], ["Ge", 0.8633, 0.1902, 0.8415], ["B", 0.0773, 0.9008, 0.5409], ["O", 0.5428, 0.662, 0.9638], ["O", 0.0669, 0.8974, 0.7583], ["O", 0.1006, 0.038, 0.6476], ["B", 0.0209, 0.9424, 0.6505], ["B", 0.8782, 0.7751, 0.818], ["O", 0.7554, 0.2487, 0.4452], ["B", 0.8356, 0.8496, 0.6238], ["B", 0.2647, 0.8422, 0.9225], ["B", 0.3801, 0.948, 0.9694], ["O", 0.6953, 0.01, 0.9594], ["O", 0.1171, 0.1059, 0.4833], ["O", 0.0698, 0.2458, 0.6674], ["O", 0.0461, 0.7128, 0.9592], ["B", 0.0195, 0.0272, 0.4874], ["O", 0.8775, 0.373, 0.9933], ["O", 0.5305, 0.958, 0.5161], ["O", 0.2117, 0.4132, 0.8491], ["O", 0.8765, 0.8332, 0.7827], ["O", 0.5903, 0.4262, 0.7185], ["O", 0.054, 0.8408, 0.6709], ["O", 0.0257, 0.5142, 0.4426], ["B", 0.3309, 0.6286, 0.807], ["O", 0.3001, 0.2353, 0.8039], ["O", 0.176, 0.8423, 0.5217], ["O", 0.7051, 0.7193, 0.4415], ["O", 0.3744, 0.8807, 0.398], ["O", 0.6501, 0.1385, 0.518], ["O", 0.4379, 0.4767, 0.5177], ["O", 0.3708, 0.3863, 0.9889], ["B", 0.2855, 0.1419, 0.779], ["O", 0.4051, 0.0289, 0.6848], ["B", 0.0064, 0.4452, 0.4764], ["B", 0.9185, 0.9488, 0.8635], ["O", 0.7151, 0.2453, 0.8331], ["B", 0.9265, 0.2256, 0.9211], ["O", 0.4956, 0.2013, 0.6237], ["O", 0.8289, 0.4835, 0.6473], ["O", 0.763, 0.3212, 0.5109], ["B", 0.6163, 0.5659, 0.9528], ["O", 0.5971, 0.2152, 0.6988], ["O", 0.4668, 0.7453, 0.6428], ["Ge", 0.2469, 0.5419, 0.8769], ["O", 0.8421, 0.0315, 0.8458], ["O", 0.9208, 0.8299, 0.8518], ["O", 0.3224, 0.0471, 0.9923], ["O", 0.1884, 0.0587, 0.7832], ["O", 0.7584, 0.2797, 0.6271], ["O", 0.6267, 0.1492, 0.9086], ["O", 0.9456, 0.9968, 0.457], ["B", 0.9489, 0.9259, 0.7685], ["B", 0.5411, 0.5184, 0.8104], ["O", 0.665, 0.6136, 0.5915], ["O", 0.262, 0.7398, 0.9438], ["O", 0.9412, 0.2525, 0.8818], ["B", 0.1579, 0.7742, 0.6743], ["B", 0.6545, 0.9693, 0.6084], ["Ge", 0.2955, 0.6431, 0.727], ["B", 0.543, 0.2278, 0.9243], ["Ge", 0.6952, 0.556, 0.7172], ["B", 0.3249, 0.7552, 0.4722], ["O", 0.8719, 0.3106, 0.6854], ["O", 0.0116, 0.2616, 0.9477], ["O", 0.8738, 0.3859, 0.3976], ["O", 0.2334, 0.2364, 0.4431], ["B", 0.5642, 0.5448, 0.6002], ["O", 0.8777, 0.8671, 0.9854], ["Ge", 0.2372, 0.3524, 0.6097], ["B", 0.3564, 0.7747, 0.627], ["B", 0.6135, 0.6392, 0.4525], ["O", 0.5642, 0.6378, 0.489]]}, "definitions": "The barrier for holes is the channel's valence edge less the insulator's, and that for electrons is the insulator's conduction edge less the channel's. By our own rule, the glass's valence edge passes over one filled level for every 20 anions, which in oxides usually puts it 0.2 to 0.7 eV under the highest, and with nitrogen can put it further. Its conduction edge passes over up to as many empty levels that are spread over fewer than ten atoms.", "notes_on_the_results": {"why_null": "Most of this design's stacks have no gap, so charge can cross their interfaces and pin the line-up. The mean barriers are left null, as are those of each stack with no gap."}, "run_times": ["r²SCAN and HSE06 on the channel's crystal in our DFT code (8 atoms): 26 s on 16 vCPUs (Intel Xeon).", "melt, quench and vibrations of the glass with PET-MAD, 6 runs (130 atoms): 2,185 to 4,788 s each on 4 vCPUs (AMD EPYC, Intel Xeon).", "r²SCAN relaxation of the glass in our DFT code, 6 runs (130 atoms): 280 to 979 s each on 16 vCPUs (AMD EPYC, Intel Xeon).", "levels of the glass in our DFT code, once with HSE06 and twice with dielectric-dependent PBE0, 6 runs (130 atoms): 328 to 1,250 s each on 16 vCPUs (AMD EPYC, Intel Xeon).", "melt and quench of the insulator on the channel with PET-MAD, 10 runs (247 atoms): 1,044 to 1,626 s each on 16 vCPUs (AMD EPYC).", "r²SCAN relaxation of the stack in our DFT code, 10 runs (247 atoms): 166 to 711 s each on 16 vCPUs (AMD EPYC, Intel Xeon)."]}